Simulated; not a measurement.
{"formula": "K2HgSiS4", "space_group": "C2", "property": "electric field gradients and quadrupole couplings", "method": {"name": "r²SCAN+rVV10", "program": "dft", "known_error": "These runs use's own PAW data, which differ from the ground state's."}, "notes": ["The gradients are for atoms at rest. Vzz is the tensor's principal value of largest size. A coupling is the size of eQVzz/h, for the isotope's tabulated quadrupole moment Q (Stone, IAEA, INDC(NDS)-0833, 2021). A site's number counts its element's sites in the structure's order.", "Spin–orbit coupling is left out, which can move the gradients at and beside Hg. In our tests it moved some heavy elements' by next to nothing, and Bi's in Bi₂Se₃ by over half.", "We haven't compared a gradient at Hg with measurement, so the known error doesn't cover it.", "The remaining notes are on the crystal's structure and ground state.", "The gap in r²SCAN+rVV10 is typically 20 to 30% too narrow, by our tests."], "caution": "Some of these results are doubtful; see the notes after them.", "structure": {"cell": {"a": 9.877, "b": 7.876, "c": 6.868, "beta": 131.14}, "sites": [["K", "2a", 0, 0, 0], ["K", "2b", 0, 0.8653, 0.5], ["Hg", "2a", 0, 0.5188, 0], ["Si", "2b", 0, 0.3525, 0.5], ["S", "4c", 0.1523, 0.5168, 0.4484], ["S", "4c", 0.1862, 0.2224, 0.8513]], "relaxed_in": "r²SCAN+rVV10", "starting_structure": "a calculated one from the Alexandria database"}, "values": {"sites": {"K1": {"Vzz_1e21_V_per_m2": -1.57, "asymmetry": 0.3, "isotope": "39K", "quadrupole_coupling_size_MHz": 2.29, "highest_NQR_line_MHz": 1.16}, "K2": {"Vzz_1e21_V_per_m2": 1.8, "asymmetry": 0.9, "isotope": "39K", "quadrupole_coupling_size_MHz": 2.62, "highest_NQR_line_MHz": 1.48}, "Hg": {"Vzz_1e21_V_per_m2": -57.2, "asymmetry": 0.22, "Vzz_axis": "towards a neighbouring S", "isotope": "201Hg", "quadrupole_coupling_size_MHz": 536, "highest_NQR_line_MHz": 270}, "Si": {"Vzz_1e21_V_per_m2": -2.89, "asymmetry": 0.24}, "S1": {"Vzz_1e21_V_per_m2": 12.7, "asymmetry": 0.99, "isotope": "33S", "quadrupole_coupling_size_MHz": 21.3, "highest_NQR_line_MHz": 12.3}, "S2": {"Vzz_1e21_V_per_m2": 11.6, "asymmetry": 0.04, "isotope": "33S", "quadrupole_coupling_size_MHz": 19.4, "highest_NQR_line_MHz": 9.72}}}, "ground_state": {"method": "r²SCAN+rVV10", "program": "dft", "energy_above_hull_meV_per_atom": 21, "magnetic_order": "none"}, "notes_on_the_results": {"notes": ["Where the asymmetry is near 1, Vzz's sign and axis say little."]}, "run_times": {"this_property": ["r²SCAN+rVV10 single point with electric field gradients (8 atoms, 192 k-points): 39 s on 4 vCPUs (Intel Xeon)."]}}